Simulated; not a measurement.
{"formula": "K2LiAl3F12", "space_group": "R-3m", "property": "electric field gradients and quadrupole couplings", "method": {"name": "r²SCAN", "program": "dft", "known_error": "In our tests on 74 crystals, 83 quadrupole couplings of various elements lay typically 10% from the measured ones, and within 25% four times in five, though small ones can be far off."}, "notes": ["The gradients are for atoms at rest. Vzz is the tensor's principal value of largest size. A coupling is the size of eQVzz/h, for the isotope's tabulated quadrupole moment Q (Stone, IAEA, INDC(NDS)-0833, 2021). A site's number counts its element's sites in the structure's order.", "The remaining notes are on the crystal's structure and ground state.", "The gap of a halide in r²SCAN is typically 25 to 35% too narrow, by our tests."], "values": {"sites": {"K": {"Vzz_1e21_V_per_m2": 0.41, "asymmetry": 0.0, "isotope": "39K", "quadrupole_coupling_size_MHz": 0.595, "highest_NQR_line_MHz": 0.297}, "Li": {"Vzz_1e21_V_per_m2": 0.056, "asymmetry": 0.0, "isotope": "7Li", "quadrupole_coupling_size_MHz": 0.054, "highest_NQR_line_MHz": 0.027}, "Al": {"Vzz_1e21_V_per_m2": -2.74, "asymmetry": 0.02, "Vzz_axis": "towards a neighbouring F", "isotope": "27Al", "quadrupole_coupling_size_MHz": 9.71, "highest_NQR_line_MHz": 2.91}, "F1": {"Vzz_1e21_V_per_m2": 9.24, "asymmetry": 0.41}, "F2": {"Vzz_1e21_V_per_m2": 6.05, "asymmetry": 0.3}}}, "structure": {"cell": {"a": 6.922, "c": 16.924}, "sites": [["K", "6c", 0, 0, 0.3629], ["Li", "3a", 0, 0, 0], ["Al", "9d", 0.5, 0, 0.5], ["F", "18h", 0.1266, 0.8734, 0.1808], ["F", "18h", 0.1437, 0.8563, 0.9357]], "relaxed_in": "r²SCAN", "starting_structure": "a calculated one from the Alexandria database"}, "ground_state": {"method": "r²SCAN", "program": "dft", "energy_above_hull_meV_per_atom": 22, "magnetic_order": "none"}, "notes_on_the_results": {"notes": ["Among the atoms of Al, Vzz lies along 3 different directions.", "By Löwdin's projections, Al's p orbital along the axis of Vzz holds 0.37 electrons, and the two across it 0.36 each on average. These counts move charge from anions to cations, so they compare only between sites with like neighbours, and to about 0.03 electron. In our tests an imbalance of under 0.2 electron followed the gradient poorly."]}, "run_times": {"this_property": ["r²SCAN single point with electric field gradients (18 atoms, 6×6×6 k-mesh): 29 s on 4 vCPUs (Intel Xeon).", "r²SCAN single point (18 atoms, 6×6×6 k-mesh): 23 s on 4 vCPUs (Intel Xeon).", "Together these used 3.5 vCPU-minutes."]}}